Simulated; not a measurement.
{"formula": "CaCr(PO4)2", "space_group": "C2/m", "property": "refractive index and optical absorption", "method": {"name": "r²SCAN+U by independent particles, moved to HSE06's gap, without excitons, local fields, phonons or spin–orbit coupling", "program": "dft", "known_error": "We have no test on magnets, and in our tests on 54 other crystals with direct gaps over 1.2 eV, it missed the refractive index measured below the gap by 3% on average."}, "notes": ["HSE06 can hold up moments and open a false gap in a compound that is really a metal, as many with one d electron or a mixed valence are.", "The onsets share the error of HSE06's gap. In our tests on 44 magnetic insulators of 3d metals, HSE06 missed the measured gap, mostly an edge of absorption, by 0.7 eV on average, and was usually too wide.", "Coordinates of k are in the reciprocal axes of the conventional cell.", "The remaining notes are on the crystal's structure and ground state.", "r²SCAN+U can choose the wrong magnetic order, or give one to a crystal that really has none."], "caution": "Some of these results are doubtful; see the notes after them.", "structure": {"cell": {"a": 7.754, "b": 5.186, "c": 6.99, "beta": 93.07}, "sites": [["Ca", "2a", 0, 0, 0], ["Cr", "2c", 0, 0, 0.5], ["P", "4i", 0.3665, 0, 0.7227], ["O", "4i", 0.2345, 0, 0.5476], ["O", "4i", 0.292, 0, 0.9164], ["O", "8j", 0.0221, 0.2539, 0.2971]], "relaxed_in": "r²SCAN+U (U = 1 eV on Cr)", "starting_structure": "a calculated one from the Alexandria database"}, "values": {"refractive_index_at_long_wavelengths": 2.05, "electronic_permittivity": 4.21, "refractive_index_at_589_nm": 2.22, "refractive_index_at_589_nm_by_polarisation": {"at 22° from c": 1.76, "along b": 2.11, "at 25° from a": 2.7}, "birefringence_at_long_wavelengths": 0.445, "birefringence_at_589_nm": 0.939, "abbe_number": null, "onset_of_direct_absorption_at_1_per_μm_eV": 1.79, "onset_above_band_gap_eV": 0.04, "onset_of_direct_absorption_at_10_per_μm_eV": 1.81, "direct_absorption_at_589_nm_per_μm": 7.4, "efficiency_of_an_ideal_solar_cell_0.5_μm_thick_by_direct_absorption_percent": 26.5}, "ground_state": {"method": "r²SCAN+U", "program": "dft", "energy_above_hull_meV_per_atom": 13, "magnetic_order": "ferromagnetic", "kind_of_order_is_decided_in_this_method": false}, "notes_on_the_results": {"notes": ["Every transition is moved up by 1.38 eV, which makes the least direct gap 1.79 eV, as in HSE06. The band gap in HSE06 is 1.74 eV, and without a phonon or the flip of a spin nothing is absorbed between the two.", "The transition across r²SCAN+U's least direct gap, at a point near k = (0.01, 0.21, 0.06), is weak: its Kane energy 2|p|²/m is 0.08 eV, as a mean over polarisations. No transition at that point up to 3.0 eV higher has a mean Kane energy of 1 eV. But absorption is strong just above that gap, so the transition across the least direct gap doesn't describe the edge.", "The polarisations' onsets lie close together: their spread, from where one reaches 1 per μm to where all do, is 0.06 eV.", "Up to 9 eV, the mean ε₂, smoothed, has 5 peaks, of which the lowest in energy and the most prominent are 2.1 at 1.9 eV, 3.0 at 2.9 eV, 2.3 at 5.8 eV and 2.3 at 6.9 eV.", "Light of 589 nm lies above the direct gap, so the index there is the real part of a complex one, which we haven't tested and which can change fast with the wavelength. The mean index doesn't rise from 656 nm to 486, where it is 2.23 and 2.11, so it has no Abbe number.", "Sunlight (AM1.5G) offers 21.2 mA/cm² above the band gap of 1.74 eV, of which a film 500 nm thick on a mirror, with no reflection at its front, absorbs 20.0. With only the radiative loss of a perfect absorber with that gap, a film's efficiency would be 26.5%. That is as uncertain as the absorption near the edge.", "The shift exceeds the gap that it corrects, so the strength of the absorption near the edge is uncertain. Where that absorption is strong, the index is uncertain too, even at long wavelengths. In a magnet one shift for all transitions is crude, and those within an ion's own shell, which colour many such crystals, are missing.", "The remaining notes are on the crystal's structure and ground state.", "The magnetic order is undecided, since the lowest states are too close to rank with confidence.", "The gap depends on the order: in r²SCAN+U and on the same k-points, another state, with opposed spins and no net moment, has a gap that is 0.29 eV wider.", "In our tests on oxides of tetravalent or pentavalent Cr, so narrow a gap in r²SCAN with a U was typically a quarter of HSE06's. So it may be several times too narrow, though the only one that we could set against measurement was too wide."]}, "run_times": {"this_property": ["HSE06 single point with band energies (12 atoms, 48 k-points, bands at 7 k-points, spin-polarised): 27 s on 16 vCPUs (AMD EPYC).", "r²SCAN+U single point with independent-particle optics, 2 runs (12 atoms, 288 k-points, spin-polarised): 21 s (1 k-point for the optics, 25 empty bands) and 1.8 min (43 empty bands) on 16 vCPUs (AMD EPYC).", "Together these used 42 vCPU-minutes."]}}